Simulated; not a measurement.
{"formula": "Y3Pd2", "space_group": "R-3", "property": "electric field gradients and quadrupole couplings", "method": {"name": "r²SCAN", "program": "our DFT code", "known_error": "In our tests on 74 crystals, 83 quadrupole couplings of various elements lay typically 10% from the measured ones, and within 25% four times in five, though small ones can be far off."}, "notes": ["The gradients are for atoms at rest. Vzz is the tensor's principal value of largest size. A coupling is the size of eQVzz/h, for the isotope's tabulated quadrupole moment Q (Stone, IAEA, INDC(NDS)-0833, 2021). A site's number counts its element's sites in the structure's order.", "The gradient at Pd is what is left of large parts that cancel. In our repeats of gradients over 0.3 × 10²¹ V/m² that passed our other checks, our DFT code's and VASP's sizes differed by over a quarter at 3 of 36 sites of Pd and 12 of 55 of Pt."], "caution": "Some of these results are doubtful; see the notes after them.", "structure": {"cell": {"a": 8.775, "c": 16.549}, "sites": [["Y", "3a", 0, 0, 0], ["Y", "6c", 0, 0, 0.205], ["Y", "18f", 0.0146, 0.2512, 0.5925], ["Pd", "18f", 0.0211, 0.6104, 0.5684]], "relaxed_in": "r²SCAN", "starting_structure": "a calculated one from the Materials Project"}, "values": {"sites": {"Y1": {"Vzz_1e21_V_per_m2": 1.44, "asymmetry": 0.0}, "Y2": {"Vzz_1e21_V_per_m2": 0.72, "asymmetry": 0.0}, "Y3": {"Vzz_1e21_V_per_m2": 2.86, "asymmetry": 0.91}, "Pd": {"Vzz_1e21_V_per_m2": -8.97, "asymmetry": 0.57, "Vzz_axis": "at 89° to its shortest bond (to Y)", "isotope": "105Pd", "quadrupole_coupling_size_MHz": 143, "highest_NQR_line_MHz": 40.6}}}, "ground_state": {"method": "r²SCAN", "program": "our DFT code", "energy_above_hull_meV_per_atom": 13, "magnetic_order": "none"}, "notes_on_the_results": {"notes": ["By Löwdin's projections, Pd's d orbitals hold 9.32 electrons, and dxy + dx²−y² − (dxz + dyz)/2 − dz² is −0.01, with z along the axis of Vzz. These counts move charge from anions to cations, so they compare only between sites with like neighbours, and to about 0.03 electron. A positive imbalance makes Vzz more positive, but uneven p orbitals, which aren't counted, often outweigh it.", "At Y1, Y2 and Y3, a coarser mesh of k-points may change the gradient by up to a quarter, or by 0.04 × 10²¹ V/m² where it is small.", "Where the asymmetry is near 1, Vzz's sign and axis say little.", "The remaining notes are on the crystal's structure and ground state.", "Learned potentials relaxed some other structures of this formula and put them higher, and DFT didn't calculate them, so one may still be lower."]}, "run_times": {"this_property": ["Our DFT code, r²SCAN single point with electric field gradients, 2 runs (15 atoms): 13 s (324 k-points) and 23 s (648 k-points) on 16 vCPUs (AMD EPYC).", "Our DFT code, r²SCAN single point (15 atoms, 324 k-points): 19 s on 16 vCPUs (AMD EPYC).", "Together these used 15 vCPU-minutes."]}}